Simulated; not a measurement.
{"material": "amorphous SiO₂/largely crystalline HfO₂ with an oxide layer of 75% Ag and 25% B", "family": "dipole layers between amorphous silica and largely crystalline hafnia", "design": {"dopant": "B", "codopant": "Ag", "share": 75}, "added_cations_1e14_per_cm2": {"Ag": 5.44, "B": 1.81}, "method": "Learned potentials made this structure. NEP89 quenched the two films, and PET-MAD relaxed them, and then, with every mass set to 25 u, melted the middle of the stack at 5000 K, held it at 3200 K for 4.5 ps, cooled it to 1400 K in 9 ps and then to 100 K, and relaxed it. r²SCAN at 500 eV (PAW, Γ point, dipole correction) then relaxed it for up to 12 steps, towards 0.12 eV/Å. Atoms tagged 0 stayed where the potentials put them, and those tagged 2 moved as one body. The undoped stacks' and crystalline oxides' values were calculated beforehand in the DFT code, with the same PAW files. A threshold shift is the vacuum step of a blank, which is the same stack with a layer of HfO₂, less this stack's.", "check_against_measurements": "This method missed its check: for six elements, differences between mean shifts were 0.32 V off, where 0.25 was allowed and predicting no change gives 0.44. That supports a large change's direction, and not its size. The other quantities are unchecked. No measured shift was compared for Ag. No measured shift was compared for B.", "limits": "There is no silicon channel, gate metal or fixed charge, and the layer was put at the interface by hand. The potentials have no explicit long-range electrostatics. PET-MAD's energies favour large dipoles more than r²SCAN's do, so it probably exaggerates differences between layers. The slab's free faces can set its gap. The melt's height is fixed by an assumed volume for each oxide, which the added thickness mostly repeats.", "note": "This is one small glass. Its step scatters from glass to glass by 0.6 to 1.2 V, depending on the layer, so only the mean of many is a prediction. A state's shares are as the DFT code divides it among the atoms, and another division would give other shares.", "zero_of_the_shifts": "The blank only adds HfO₂ to HfO₂, which should shift nothing, yet its vacuum step lies 0.26 ± 0.05 V from that of the stack with no layer, for an unknown cause. So the zero of these shifts is unsure by about that much, and those from the blank were mostly more negative than the measured ones.", "threshold_shift_of_all_cells_V": {"mean": -0.777, "standard_error": 0.094, "cells": 124, "mean_from_the_stack_with_no_layer": -0.51}, "r2SCAN": {"vacuum_step_hafnia_less_silica_eV": -0.619, "slab_gap_eV": 2.288, "highest_filled_state_shares": {"O": 0.37, "Si": 0.01, "Hf": 0.01, "Ag": 0.6, "B": 0.0}, "lowest_empty_state_shares": {"O": 0.4, "Si": 0.05, "Hf": 0.03, "Ag": 0.51, "B": 0.01}, "threshold_shift_V": -0.999, "largest_force_left_eV_per_angstrom": 0.518, "dopants": {"Ag": {"effective_coordination_number": 2.63, "oxygen_bond_angstrom": 2.257, "share_of_its_oxygens_on_Si": 0.45, "share_of_its_oxygens_on_Hf": 0.55}, "B": {"effective_coordination_number": 2.98, "oxygen_bond_angstrom": 1.375, "share_of_its_oxygens_on_Si": 0.17, "share_of_its_oxygens_on_Hf": 0.67}}, "Si_O_Si_bridges": 42, "oxygens_on_one_Si": 11, "O_O_bonds": 0}, "structure_from_the_learned_potentials": {"cell_angstrom": [10.5, 10.5, 29.0], "elements": "O O O O Si O Si O O O O O Si O O Si Si Si O Si Si O O O Si O Si O O Si O O O Si O O O O O Si Si O O Si O O O O O Si Si O O O O O O Si Si O Si O O O Si Si O O Si O O Si O O Hf Hf O O O O O O O O O Hf Hf O Hf O Hf Hf Hf Hf O O Hf O Hf O O O O O O O O Hf Hf O Hf Hf Hf O O O Hf O O O O O O Hf O Hf O O O O O O Hf Hf O O O Hf O O O O Hf Hf Ag Ag O O Ag Ag O Ag B O O Ag B O", "tags": "10110000110111101011100100001110110111110001000101110100000011100101001011211212112221121211122221221211121222221122222121121111121221211112221211111111111111", "positions_angstrom": [[5.646, 6.558, 10.298], [8.443, 6.073, 8.032], [3.41, 6.929, 13.459], [3.783, 1.693, 13.316], [9.724, 2.888, 8.513], [2.887, 0.908, 8.218], [4.263, 3.494, 7.186], [10.034, 6.24, 6.022], [0.629, 9.388, 10.392], [0.39, 1.398, 11.615], [4.219, 4.968, 6.519], [9.462, 6.243, 10.664], [3.75, 1.7, 9.299], [3.048, 6.042, 10.928], [7.766, 5.904, 16.35], [7.697, 0.242, 6.043], [10.214, 2.596, 12.503], [8.454, 5.959, 6.399], [6.596, 1.927, 10.93], [10.152, 5.588, 12.044], [2.598, 5.878, 12.531], [3.634, 6.554, 8.38], [2.22, 6.694, 6.216], [8.59, 2.699, 12.203], [1.938, 1.7, 7.131], [7.77, 4.581, 5.809], [6.352, 8.117, 6.303], [4.83, 7.526, 6.158], [7.68, 4.317, 10.156], [5.921, 0.508, 10.547], [5.624, 6.692, 14.859], [3.028, 2.708, 6.43], [8.91, 8.729, 9.099], [8.807, 5.354, 9.46], [8.655, 2.882, 7.326], [8.981, 2.046, 9.694], [8.961, 5.838, 13.145], [2.945, 4.436, 13.125], [3.173, 1.734, 10.786], [7.947, 2.771, 10.73], [7.491, 9.409, 8.686], [9.236, 10.458, 5.6], [0.541, 7.594, 8.117], [0.7, 10.294, 11.8], [6.641, 9.567, 5.571], [3.904, 3.24, 8.778], [10.012, 4.357, 9.148], [6.913, 9.821, 10.138], [6.643, 8.289, 7.886], [4.18, 6.378, 9.881], [3.973, 6.842, 14.985], [2.284, 10.214, 12.231], [7.672, 0.173, 7.677], [10.198, 9.789, 12.948], [0.144, 10.117, 7.884], [0.609, 8.67, 5.716], [5.844, 3.1, 7.015], [0.024, 8.908, 8.965], [0.727, 7.261, 6.516], [7.322, 1.73, 5.491], [6.541, 6.926, 16.188], [0.163, 4.056, 11.892], [1.034, 6.354, 12.459], [1.306, 0.767, 5.959], [0.179, 10.134, 6.254], [3.502, 0.762, 12.065], [0.671, 2.4, 7.932], [7.161, 8.44, 16.076], [3.73, 6.478, 6.783], [7.495, 7.1, 5.757], [5.121, 0.868, 9.198], [7.357, 3.101, 6.397], [3.6, 8.244, 15.704], [2.877, 7.3, 18.538], [7.376, 7.137, 23.081], [6.165, 3.501, 19.415], [4.831, 3.859, 17.959], [8.524, 1.888, 23.509], [8.104, 0.022, 16.702], [8.85, 3.639, 21.696], [3.103, 2.067, 15.902], [4.966, 8.873, 19.868], [3.274, 5.384, 23.506], [0.876, 3.635, 21.503], [0.837, 8.887, 23.462], [8.722, 2.048, 17.851], [3.828, 3.218, 14.496], [8.525, 8.886, 23.509], [1.007, 3.572, 19.268], [6.125, 3.64, 21.496], [6.159, 7.238, 19.382], [0.78, 0.254, 19.282], [3.517, 8.888, 17.552], [7.376, 3.638, 23.082], [3.28, 8.891, 23.505], [6.084, 8.889, 23.45], [4.716, 8.89, 21.976], [10.127, 3.654, 17.73], [9.968, 8.888, 21.987], [3.279, 1.888, 23.505], [3.468, 5.547, 15.863], [3.595, 3.638, 21.688], [4.902, 10.487, 11.688], [10.294, 0.799, 17.623], [0.045, 8.866, 19.843], [3.6, 7.138, 21.696], [2.177, 1.747, 19.179], [4.715, 1.89, 21.975], [7.379, 0.136, 23.082], [0.835, 1.889, 23.464], [9.967, 1.889, 21.988], [2.129, 3.636, 23.086], [5.919, 0.195, 19.327], [5.712, 3.206, 15.086], [8.848, 7.141, 21.691], [6.079, 5.389, 23.453], [2.129, 7.138, 23.086], [6.126, 7.136, 21.494], [0.878, 7.141, 21.502], [2.184, 5.266, 19.606], [3.599, 0.14, 21.689], [7.939, 6.697, 19.067], [10.135, 1.956, 19.864], [2.134, 0.137, 23.087], [2.349, 3.764, 17.699], [0.977, 7.017, 19.382], [7.817, 2.623, 16.078], [5.147, 5.462, 19.793], [4.857, 1.933, 19.828], [0.832, 5.392, 23.454], [6.944, 9.21, 18.319], [8.522, 5.39, 23.505], [4.713, 5.387, 21.978], [9.034, 5.487, 17.935], [6.083, 1.891, 23.449], [7.791, 3.943, 18.51], [10.187, 5.37, 19.808], [3.519, 5.366, 18.014], [1.814, 9.683, 17.855], [8.852, 0.138, 21.696], [0.878, 0.137, 21.506], [6.127, 0.137, 21.496], [3.719, 2.119, 17.78], [9.963, 5.391, 21.981], [6.985, 6.317, 12.04], [10.184, 8.966, 16.84], [7.393, 1.578, 19.323], [5.822, 1.845, 17.077], [8.52, 4.169, 14.617], [9.299, 7.967, 13.393], [10.368, 2.46, 14.071], [9.22, 0.227, 14.751], [6.428, 2.546, 16.076], [0.031, 6.851, 17.627], [5.433, 6.91, 17.457], [0.866, 1.771, 15.874], [7.427, 9.412, 17.027], [4.369, 0.119, 18.005]]}, "structure_after_r2SCAN": {"cell_angstrom": [10.5, 10.5, 29.0], "elements": "O O O O Si O Si O O O O O Si O O Si Si Si O Si Si O O O Si O Si O O Si O O O Si O O O O O Si Si O O Si O O O O O Si Si O O O O O O Si Si O Si O O O Si Si O O Si O O Si O O Hf Hf O O O O O O O O O Hf Hf O Hf O Hf Hf Hf Hf O O Hf O Hf O O O O O O O O Hf Hf O Hf Hf Hf O O O Hf O O O O O O Hf O Hf O O O O O O Hf Hf O O O Hf O O O O Hf Hf Ag Ag O O Ag Ag O Ag B O O Ag B O", "tags": "10110000110111101011100100001110110111110001000101110100000011100101001011211212112221121211122221221211121222221122222121121111121221211112221211111111111111", "positions_angstrom": [[5.701, 6.532, 10.232], [8.443, 6.073, 8.032], [3.217, 7.684, 13.299], [3.645, 1.741, 13.316], [9.724, 2.888, 8.513], [2.887, 0.908, 8.218], [4.263, 3.494, 7.186], [10.034, 6.24, 6.022], [0.636, 9.432, 10.36], [0.424, 1.5, 11.531], [4.219, 4.968, 6.519], [9.471, 6.327, 10.586], [3.75, 1.708, 9.301], [3.05, 6.544, 10.909], [7.778, 7.183, 16.08], [7.697, 0.242, 6.043], [10.361, 2.75, 12.454], [8.454, 5.959, 6.399], [6.673, 1.92, 11.029], [10.172, 5.817, 12.006], [2.597, 6.443, 12.5], [3.634, 6.554, 8.38], [2.22, 6.694, 6.216], [8.713, 2.778, 12.238], [1.938, 1.7, 7.131], [7.77, 4.581, 5.809], [6.352, 8.117, 6.303], [4.83, 7.526, 6.158], [7.715, 4.331, 10.201], [5.943, 0.535, 10.596], [5.427, 7.556, 14.685], [3.028, 2.708, 6.43], [8.907, 8.736, 9.092], [8.819, 5.364, 9.46], [8.655, 2.882, 7.326], [8.982, 2.051, 9.698], [9.018, 6.218, 13.067], [3.116, 5.055, 13.105], [3.173, 1.751, 10.784], [8.011, 2.787, 10.782], [7.491, 9.409, 8.686], [9.236, 10.458, 5.6], [0.541, 7.594, 8.117], [0.653, 10.369, 11.758], [6.641, 9.567, 5.571], [3.904, 3.24, 8.778], [10.012, 4.357, 9.148], [6.89, 9.828, 10.129], [6.643, 8.289, 7.886], [4.218, 6.535, 9.864], [3.824, 7.97, 14.779], [2.229, 10.251, 12.205], [7.672, 0.173, 7.677], [10.11, 9.83, 12.832], [0.144, 10.117, 7.884], [0.609, 8.67, 5.716], [5.844, 3.1, 7.015], [0.024, 8.908, 8.965], [0.727, 7.261, 6.516], [7.322, 1.73, 5.491], [6.385, 8.016, 15.915], [0.19, 4.275, 11.892], [0.995, 6.665, 12.392], [1.306, 0.767, 5.959], [0.179, 10.134, 6.254], [3.464, 0.769, 12.07], [0.671, 2.4, 7.932], [6.767, 9.578, 15.663], [3.73, 6.478, 6.783], [7.495, 7.1, 5.757], [5.145, 0.922, 9.246], [7.357, 3.101, 6.397], [3.667, 9.536, 15.212], [2.85, 8.677, 18.34], [7.355, 8.407, 22.86], [6.064, 4.769, 19.199], [4.84, 5.085, 17.643], [8.503, 3.157, 23.288], [7.996, 1.027, 16.164], [8.829, 4.908, 21.475], [2.946, 3.068, 15.767], [5.066, 10.145, 19.743], [3.253, 6.653, 23.286], [0.856, 4.904, 21.282], [0.816, 10.156, 23.241], [8.759, 3.373, 17.801], [3.81, 3.488, 14.122], [8.504, 10.155, 23.288], [0.977, 4.872, 19.067], [6.104, 4.909, 21.276], [6.109, 8.519, 19.146], [0.677, 1.508, 19.026], [3.282, 10.135, 17.081], [7.356, 4.907, 22.862], [3.259, 10.16, 23.285], [6.063, 10.158, 23.23], [4.695, 10.159, 21.755], [10.077, 4.949, 17.562], [9.947, 10.158, 21.766], [3.258, 3.158, 23.284], [3.122, 7.079, 15.924], [3.575, 4.907, 21.467], [4.903, 10.543, 11.742], [9.99, 1.877, 17.526], [0.045, 10.118, 19.596], [3.579, 8.408, 21.475], [2.062, 2.959, 18.937], [4.694, 3.159, 21.755], [7.358, 1.406, 22.862], [0.814, 3.159, 23.243], [9.946, 3.158, 21.767], [2.108, 4.906, 22.865], [5.803, 1.448, 19.018], [5.632, 3.692, 14.786], [8.828, 8.41, 21.47], [6.058, 6.658, 23.232], [2.108, 8.407, 22.866], [6.105, 8.406, 21.274], [0.857, 8.41, 21.281], [2.153, 6.585, 19.41], [3.578, 1.41, 21.468], [7.933, 8.093, 18.837], [10.083, 3.242, 19.643], [2.113, 1.407, 22.867], [2.353, 5.012, 17.57], [0.968, 8.287, 19.168], [7.625, 3.693, 16.097], [5.09, 6.705, 19.571], [4.756, 3.198, 19.603], [0.811, 6.662, 23.234], [6.718, 10.46, 17.89], [8.501, 6.66, 23.285], [4.692, 6.657, 21.757], [8.962, 6.776, 17.761], [6.062, 3.16, 23.229], [7.722, 5.286, 18.395], [10.146, 6.645, 19.605], [3.533, 6.637, 17.856], [1.553, 10.917, 17.304], [8.831, 1.407, 21.476], [0.857, 1.406, 21.286], [6.106, 1.406, 21.276], [3.598, 3.364, 17.6], [9.942, 6.66, 21.761], [7.094, 6.446, 11.902], [9.694, 9.999, 16.747], [7.292, 2.846, 19.085], [5.609, 2.778, 16.986], [8.364, 4.787, 14.462], [9.518, 8.203, 14.3], [10.758, 2.611, 13.973], [9.023, 0.606, 14.297], [6.285, 3.36, 15.958], [0.046, 8.019, 17.402], [5.383, 7.987, 17.257], [1.12, 1.373, 15.425], [7.186, 10.542, 16.574], [4.027, 1.245, 17.952]]}, "run_times": ["melt and quench of 2 cells with the learned potential PET-MAD, 64 runs (158 atoms): 3,214 to 6,331 s each on 4 vCPUs (AMD EPYC, Intel Xeon).", "r²SCAN relaxation, 126 runs (158 atoms): 135 to 856 s each on 16 vCPUs (AMD EPYC, Intel Xeon).", "HSE06 single point, 4 runs (158 atoms): 378 to 540 s each on 16 vCPUs (AMD EPYC)."]}